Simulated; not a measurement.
{"formula": "CsRu2O8", "space_group": "R-3m", "property": "optical response and colour of a metal", "method": {"name": "r²SCAN", "program": "dft", "known_error": "In our tests on 21 metals, its reflectance near 633 nm missed the measured one by 4 percentage points in the median, but by 19 to 28 in copper, TiN and AuAl₂, and in an earlier test by 38 in VN."}, "notes": ["The spectrum is that of independent particles, without local fields or spin–orbit coupling. The free electrons' damping isn't calculated, but taken as 0.1 eV. The transitions between bands are smeared by 0.1 eV, and their lifetimes, which would smooth peaks and dips, are left out.", "A reflectance is a flat surface's at normal incidence, and the colour is that of its mirror reflection in daylight. They and ε are means over polarisations. The film is free-standing and has that mean ε, and the sunlight is AM1.5G. The sphere is far smaller than the wavelength, and a value for a range is a mean over photon energy.", "These are the figures of the magnetic order that is given, and can change much with that order. The plasma energy and colour can be far off if the moments are false.", "The lowest plasmon is taken as the first energy at which ε₁ rises through zero with an ε₂ under 2, or under 5 if that zero is sharp. The strongest peak of energy loss can lie far higher.", "The remaining notes are on the crystal's structure and ground state.", "Without a U, r²SCAN can turn an insulating oxide or halide with moments into a metal.", "r²SCAN can give a metal moments that are too large, or that the real one lacks, and can choose the wrong order."], "structure": {"cell": {"a": 5.832, "c": 20.975}, "sites": [["Cs", "3a", 0, 0, 0], ["Ru", "6c", 0, 0, 0.2302], ["O", "6c", 0, 0, 0.1488], ["O", "18h", 0.158, 0.842, 0.2585]], "relaxed_in": "r²SCAN", "starting_structure": "a calculated one from the Alexandria database"}, "values": {"unscreened_plasma_energy_of_free_electrons_eV": 0.78, "polarisation_of_plasmon_and_onset": "none, as they are those of the mean ε", "lowest_plasmon_eV": 0.58, "interband_onset_eV": null, "width_of_clear_window_above_plasmon_eV": 2.39, "reflectance_percent": {"450 nm": 21, "550 nm": 17, "633 nm": 15, "650 nm": 15}, "permittivity_at_633_nm": {"ε1": 5.1, "ε2": 0.01}, "interband_ε2": {"0.5 eV": 0.23, "0.75 eV": 0.0, "1 eV": 0.0, "1.25 eV": 0.0, "1.5 eV": 0.0, "2 eV": 0.0, "3 eV": 1.5, "5 eV": 0.19}, "colour_CIELAB": {"L*": 48, "a*": 1, "b*": -9, "C*": 9}, "sunlight_absorbed_by_an_opaque_piece_percent": 84, "daylight_through_a_10_nm_film_percent": 92, "width_of_hyperbolic_range_eV": 0.02, "absorption_of_a_small_sphere_in_water_um2_per_um3": {"400 to 700 nm": 0.69, "700 to 1350 nm": 0.07}, "mean_interband_ε2_from_800_to_2500_nm": 0.01}, "ground_state": {"method": "r²SCAN", "program": "dft", "energy_above_hull_meV_per_atom": 26, "magnetic_order": "ferromagnetic"}, "notes_on_the_results": {"notes": ["With the transitions between bands, the lowest plasmon lies at 0.58 eV, where the mean ε₁ rises through zero and ε₂, with the free electrons' part, is 0.32. By axis, the lowest plasmons are: 0.60 eV across c and 0.54 eV along c.", "Up to 8 eV, the mean ε₂ of the transitions between bands has local peaks of 0.26 at 2.4 eV, 9.4 at 3.4 eV, 5.4 at 5.8 eV and 7.1 at 7.3 eV. It is already over 1 at 0.3 eV, the lowest energy that is looked at, so no onset is given. But it falls under 1 higher up. Counting only energies below 5 eV, it stays there longest from 0.44 eV, and that stretch ends at 2.97 eV. It stays under 1 from the plasmon up to 2.97 eV, which is a clear window of 2.39 eV.", "Between 0.5 and 5 eV, a small sphere of it in water absorbs with its most prominent peak at 3.76 eV, where its cross-section for each volume is 47 μm² per μm³ and ε is −0.98 + 3.8i for the polarisation that absorbs most. The sphere's plasmon needs ε₁ near −3.5 and a small ε₂.", "From 3.63 eV to 3.81 eV, ε₁ is negative for one polarisation and positive for another, and that is the widest of several such stretches. But to count as hyperbolic it has to be larger in size than ε₂ in both, and no such range is 0.05 eV wide. Within that stretch it comes nearest at 3.76 eV, where ε is 2.1 + 4.4i across c and −0.98 + 3.8i along c.", "The remaining notes are on the crystal's structure and ground state.", "The crystal's relaxation began in space group C2/m with 11 atoms in the primitive cell, and ended within 0.03 Å of the higher symmetry of space group R-3m.", "The ground state's Fermi level lies about 0.2 eV above a gap of about 2.6 eV, with 1 electron between them for every 11 atoms."]}, "run_times": {"this_property": ["r²SCAN single point with independent-particle optics (11 atoms, 576 k-points, 117 bands, k·p interpolation between the k-points, spin-polarised): 4.0 min on 16 vCPUs (Intel Xeon)."]}}